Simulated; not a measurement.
{"formula": "CsCaCrCl6", "space_group": "P312", "property": "electric field gradients and quadrupole couplings", "method": {"name": "r²SCAN+U+rVV10 (U = 1 eV on Cr)", "program": "dft", "known_error": "In our tests on 74 crystals, none a known magnet or with a U, 83 quadrupole couplings lay typically 10% from the measured ones, but small ones can be far off, and in four salts with nearly degenerate d orbitals Fe's Mössbauer splittings were mostly 1.6 to 3 times too large."}, "notes": ["The gradients are for atoms at rest. Vzz is the tensor's principal value of largest size. A coupling is the size of eQVzz/h, for the isotope's tabulated quadrupole moment Q (Stone, IAEA, INDC(NDS)-0833, 2021).", "The gradients are those of the magnetic state, whose order, uneven filling of the orbitals or slight distortion can give a site a gradient or an asymmetry that the structure's symmetry forbids. Where it makes a site's atoms differ, the largest is given. An NQR line leaves out the hyperfine field of that order, which would split it.", "The remaining notes are on the crystal's structure and ground state.", "In our tests on five chlorides and bromides, the gap in r²SCAN with a U was up to 1.5 eV too narrow.", "r²SCAN+U+rVV10 can choose the wrong magnetic order, or give one to a crystal that really has none."], "caution": "The crystal's structure or ground state is in some doubt; see the notes after the results.", "values": {"sites": {"Cs": {"Vzz_1e21_V_per_m2": -6.84, "asymmetry": 0.0, "isotope": "133Cs", "quadrupole_coupling_size_MHz": 0.567, "highest_NQR_line_MHz": 0.122}, "Ca": {"Vzz_1e21_V_per_m2": 1.42, "asymmetry": 0.0, "isotope": "43Ca", "quadrupole_coupling_size_MHz": 1.4, "highest_NQR_line_MHz": 0.3}, "Cr": {"Vzz_1e21_V_per_m2": -0.144, "asymmetry": 0.0, "isotope": "53Cr", "quadrupole_coupling_size_MHz": 0.523, "highest_NQR_line_MHz": 0.262}, "Cl": {"Vzz_1e21_V_per_m2": 11.4, "asymmetry": 0.36, "Vzz_axis": "towards a neighbouring Cr", "isotope": "35Cl", "quadrupole_coupling_size_MHz": 22.5, "highest_NQR_line_MHz": 11.5}}}, "structure": {"cell": {"a": 6.644, "c": 7.594}, "sites": [["Cs", "1a", 0, 0, 0], ["Ca", "1d", "1/3", "2/3", 0.5], ["Cr", "1f", "2/3", "1/3", 0.5], ["Cl", "6l", 0.3844, 0.0394, 0.6835]], "relaxed_in": "r²SCAN+U+rVV10 (U = 1 eV on Cr)", "starting_structure": "a calculated one from the Alexandria database"}, "ground_state": {"method": "r²SCAN+U+rVV10", "program": "dft", "energy_above_hull_meV_per_atom": 57, "magnetic_order": "ferromagnetic", "kind_of_order_is_decided_in_this_method": false}, "notes_on_the_results": {"notes": ["By Löwdin's projections, Cl's p orbital along the axis of Vzz holds 1.71 electrons, and the two across it 1.89 each on average. These counts move charge from anions to cations, so they compare only between sites with like neighbours, and to about 0.03 electron. In our tests an imbalance of under 0.2 electron followed the gradient poorly.", "The remaining notes are on the crystal's structure and ground state.", "The magnetic order is undecided, since the lowest states are too close to rank with confidence."]}, "run_times": {"this_property": ["r²SCAN+U+rVV10 single point with electric field gradients (9 atoms, 150 k-points, spin-polarised): 1.7 min on 4 vCPUs (Intel Xeon).", "r²SCAN+U+rVV10 single point (9 atoms, 150 k-points, spin-polarised): 52 s on 4 vCPUs (Intel Xeon).", "Together these used 10 vCPU-minutes."]}}